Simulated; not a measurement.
{"formula": "YTiO3", "space_group": "Pnma", "property": "the optical frequencies, with the atoms that move in each", "method": {"name": "lattice dynamics at Γ, starting from the crystal as relaxed in HSEsol", "program": "our DFT code", "run_in": "HSEsol", "as_run": ["Our DFT code calculated the vibrations at Γ by perturbation theory in HSEsol, for the relaxed crystal, in its magnetic order. The force constants come from a coarser k-mesh than usual, on which soft polar vibrations come out too soft."], "in_general": "The harmonic frequencies at the zone centre of the primitive cell are calculated in the ground state's own method and magnetic order, for a metal or an insulator. They leave out the longitudinal shift, anharmonicity and the rest of the zone, so they can't show that a crystal is stable. Against 15 or more crystals' measurements, r²SCAN's and HSE06's highest frequency was typically 2 or 3% off, more if soft. Our DFT code gives the force constants, or VASP the forces on displaced atoms, from which our own scripts take them. The scripts impose the crystal's symmetry and the acoustic sum rule, and find the modes."}, "notes": ["Our DFT code calculated the vibrations at Γ by perturbation theory in HSEsol, for the relaxed crystal, in its magnetic order. The force constants come from a coarser k-mesh than usual, on which soft polar vibrations come out too soft."], "values": {"lowest_optical_vibration_at_Γ_in_cm⁻¹": 113, "highest_vibration_at_Γ_without_the_longitudinal_shift_in_cm⁻¹": 685}, "structure": {"cell": {"a": 5.671, "b": 7.511, "c": 5.267}, "sites": [["Y", "4c", 0.0757, 0.25, 0.4754], ["Ti", "4a", 0, 0, 0], ["O", "4c", 0.4567, 0.25, 0.6234], ["O", "8d", 0.1907, 0.5578, 0.6904]], "relaxed_in": "HSEsol", "starting_structure": "a measured one from the Crystallography Open Database"}, "notes_on_the_results": {"notes": ["Optical vibrations at Γ in cm⁻¹, each with the element that has the largest share of its kinetic energy: 113 (77% Y), 140 (74% Y), 143 (91% Y), 149 (92% Y), 155 (92% Y), 156 (74% Y), 166 (78% Y), 171 (89% Y), 172 (51% O), 186 (42% O), 206 (72% Ti), 211 (44% Y), 224 (95% Y), 231 (89% Ti), 244 (46% Y), 256 (86% O), 278 (59% Ti), 279 (87% O), 283 (64% O), 296 (95% O), 310 (96% O), 311 (100% O), 312 (88% O), 319 (74% Ti), 320 (98% O), 331 (57% Ti), 333 (93% O), 338 (62% O), 348 (76% O), 349 (93% Ti), 365 (61% Ti), 366 (45% Ti), 387 (51% Ti), 390 (79% O), 390 (50% O), 393 (97% O), 422 (98% O), 431 (70% O), 437 (72% Ti), 454 (100% O), 463 (98% O), 463 (71% O), 492 (99% O), 501 (88% O), 508 (96% O), 510 (88% O), 520 (97% O), 528 (91% O), 531 (99% O), 531 (100% O), 538 (91% O), 544 (95% O), 551 (88% O), 568 (75% O), 651 (100% O), 674 (96% O), 685 (100% O). In a polar crystal these are the transverse frequencies.", "Each element's frequency in cm⁻¹, if one of its atoms moved in every primitive cell, all in step, with the other atoms held, as a root mean square over sites and directions: Y 197, Ti 332 and O 438. The root mean square of all the frequencies at Γ, with the three acoustic ones as zero, is 381 cm⁻¹."]}, "run_times": {"this_calculation": ["Our DFT code, HSEsol DFPT Γ-point phonons with their ground state (20 atoms, 24 k-points, spin-polarised): 26 min on 32 vCPUs (AMD EPYC)."]}}